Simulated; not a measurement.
{"formula": "C18H8F2S2", "space_group": "P2_1/c", "property": "spin–orbit splittings at the band edges", "method": {"name": "r²SCAN with spin–orbit coupling", "program": "dft", "known_error": "In our tests on 11 semiconductors with no atom heavier than tellurium, r²SCAN's split-off energies were typically 5% under the measured ones (in Carrier and Wei, arXiv:cond-mat/0403409), while its gaps are usually too narrow, and its spin splittings have had only one test against measurement (Sakano et al., arXiv:1205.3005)."}, "notes": ["The bands, and so the gap, were made self-consistent with spin–orbit coupling, with no atom moved.", "The crystal has an inversion, which with time reversal keeps every level twofold, so no band's spins are split.", "The remaining notes are on the crystal's structure and ground state.", "In a crystal of molecules, the gap in r²SCAN+rVV10 was typically 35 to 45% narrower than by G₀W₀ in our tests."], "values": {"r²SCAN_gap_without_the_coupling_eV": 2.55, "r²SCAN_gap_with_the_coupling_eV": 2.55, "valence_top_at": "Γ", "conduction_bottom_at": "Γ", "valence_spin_splitting_meV": 0, "valence_spin_splitting_coefficient_α_eV_Å": 0, "conduction_spin_splitting_meV": 0, "conduction_spin_splitting_coefficient_α_eV_Å": 0}, "structure": {"cell": {"a": 7.718, "b": 3.834, "c": 21.45, "beta": 92.35}, "sites": [["C", "4e", 0.0619, 0.0988, 0.4432], ["C", "4e", 0.0948, 0.6113, 0.646], ["C", "4e", 0.1138, 0.6666, 0.0441], ["C", "4e", 0.1552, 0.041, 0.2015], ["C", "4e", 0.1717, 0.5639, 0.9865], ["C", "4e", 0.2046, 0.6647, 0.5959], ["C", "4e", 0.3271, 0.1467, 0.2067], ["C", "4e", 0.3773, 0.5546, 0.602], ["C", "4e", 0.4366, 0.1025, 0.157], ["H", "4e", 0.0701, 0.0761, 0.2399], ["H", "4e", 0.3763, 0.2668, 0.2496], ["H", "4e", 0.4635, 0.5923, 0.564], ["H", "4e", 0.4303, 0.6926, 0.3386], ["S", "4e", 0.1167, 0.2417, 0.3697], ["F", "4e", 0.3373, 0.6225, 0.972]], "relaxed_in": "r²SCAN+rVV10", "starting_structure": "a measured one from the Crystallography Open Database"}, "ground_state": {"method": "r²SCAN+rVV10", "program": "dft", "energy_above_hull_meV_per_atom": 198, "magnetic_order": "none"}, "notes_on_the_results": {"notes": ["Without the coupling, neither edge is a threefold level that lies clear of the other bands, so no split-off energy is given."]}, "run_times": {"this_property": ["r²SCAN single point, 2 runs (60 atoms): 12 s (18 k-points) and 12 s (64 k-points) on 16 vCPUs.", "r²SCAN single point with band energies, 2 runs (60 atoms, 18 k-points): 24 s (bands at 5 k-points) and 35 s (bands at 60 k-points) on 16 vCPUs (Intel Xeon).", "r²SCAN+SOC single point with band energies (60 atoms, 18 k-points, with a search for the band edges over many further k-points): 40 s on 16 vCPUs (Intel Xeon).", "Together these used 33 vCPU-minutes."]}}